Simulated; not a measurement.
{"formula": "Na3Sb", "space_group": "P6_3/mmc", "property": "relaxed structure and ground state", "method": {"name": "rev-vdW-DF2", "program": "VASP 6.6.1", "in_general": "The crystal is relaxed with density functional theory in VASP, a plane-wave PAW code, using rev-vdW-DF2, a nonlocal van der Waals functional, with spin. DFT starts from a learned potential's guess (PET-MAD or PET-OMat) where that lies near the starting structure, and from the starting structure too where the guess goes far. A few collinear magnetic orders are tried wherever a moment survives, and the relaxation keeps the starting symmetry unless such an order lowers it. All this is at 0 K, for perfectly ordered crystals, without zero-point energy, spin–orbit coupling or a Hubbard U. VASP gives the energies, forces and stresses, and our own optimiser moves the atoms and the cell, with the stress corrected for the finite cutoff."}, "values": {"volume_Å3_per_atom": 29.16, "density_g_per_cm3": 2.72, "formation_energy_eV_per_atom": -0.456, "band_gap_eV": 0.42, "least_direct_gap_eV": 0.42, "magnetic_order": "none"}, "structure": {"cell": {"a": 5.332, "c": 9.475}, "sites": [["Na", "2b", 0, 0, 0.25], ["Na", "4f", "1/3", "2/3", 0.5825], ["Sb", "2c", "1/3", "2/3", 0.25]], "relaxed_in": "rev-vdW-DF2", "starting_structure": "a measured one from the Crystallography Open Database", "before_relaxation": {"space_group": "P6_3/mmc", "cell": {"a": 5.355, "c": 9.496}, "sites": [["Na", "2b", 0, 0, 0.25], ["Na", "4f", "1/3", "2/3", 0.583], ["Sb", "2c", "1/3", "2/3", 0.25]]}}, "measured": ["Measured at an unlisted temperature: a = 5.355 Å and c = 9.496 Å (Zeitschrift für Physikalische Chemie, Abteilung B: Chemie der Elementarprozesse, Aufbau der Materie 37, 323, 1937; COD 1010292). Cells that old were often given in kX units, and so may be 0.2% too short. The relaxed volume is 1.1% smaller. In the measured cell, the relaxed fractional coordinates put every atom within 0.01 Å of its measured place."], "notes_on_the_results": {"notes": ["Relaxed Na₃Sb: space group P6_3/mmc, 8 atoms in the primitive cell, 29.16 Å³ per atom, 2.72 g/cm³", "Neighbours: Na1 has 3 Sb at 3.08 Å and 6 Na at 3.46 Å. Na2 has 4 Sb (1 at 3.15 and 3 at 3.46 Å) and 7 Na (1 at 3.17, 3 at 3.45 and 3 at 3.46 Å). Sb has 11 Na (3 at 3.08, 2 at 3.15 and 6 at 3.46 Å).", "Formation energy: −0.456 eV per atom, from bcc Na (space group Im-3m) and rhombohedral Sb (space group R-3m).", "Magnetism: no moments survive from a start with parallel spins.", "Band gap (rev-vdW-DF2): 0.42 eV, direct, at Γ."]}, "run_times": {"this_calculation": ["VASP, rev-vdW-DF2 single point, 2 runs (8 atoms): 42 s (144 k-points) and 48 s (32 k-points, spin-polarised, light settings) on 16 vCPUs (AMD EPYC).", "The learned potential PET-OMat, finite-difference Hessian to precondition DFT's relaxation (8 atoms): 13 s on 4 vCPUs (AMD EPYC).", "VASP, rev-vdW-DF2 relaxation (8 atoms, 75 k-points, 3 steps): 72 s on 16 vCPUs (AMD EPYC).", "VASP, rev-vdW-DF2 single point with band energies (8 atoms, 144 k-points, bands at 67 k-points): 69 s on 16 vCPUs (AMD EPYC).", "Together these used 62 vCPU-minutes."]}}